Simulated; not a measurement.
{"material": "amorphous TiO₂", "defect": "Re in place of Ti", "method": "These results are calculated by density functional theory, in the hybrid HSE06 unless a key names another functional. The film is modelled by 6 periodic cells, with no surface, which were chosen from 8 for a low energy and a wide gap. First the learned potential PET-MAD-S 1.6 quenched them from the melt at about 50 K/ps, with springs to keep hot anions from pairing. r²SCAN then aged each by keeping whichever of over 100 local disturbances lowered it, and r²SCAN+rVV10 relaxed it to zero stress. Plain r²SCAN then relaxed its atoms once more. Each site is a random Ti atom of a cell. The film only relaxes about the defect, and isn't melted or annealed with it, so an impurity that was there during growth may be bonded otherwise. Our plane-wave PAW DFT code relaxed each charge at fixed volume and spin, first in r²SCAN (500 eV) from distorted starts and from the neighbouring charges' structures, and then in HSE06 (450 eV) from the best of those, at Γ. Spin–orbit coupling and zero-point motion are left out. Charged cells have Kumagai and Oba's correction, and vertical levels that of Gake et al., both in our own code, with the film's dielectric constants from perturbation theory in r²SCAN, at Γ in one to three of its cells. A carrier that is trapped away from the defect gets a point charge of its own, even in a neutral cell. With a distant carrier the correction is rough, and can be off by more than the error stated below.", "known_error": "In our tests, mostly on vacancies, H and main-group guests in oxides and nitrides, a site's thermodynamic level in HSE06 moved by 0.05 eV in VASP at the same structures (root mean square), by 0.2 in a cell four times as large, and by 0.2 with 60% more starts, which moved a mean of six sites by 0.1. Most hardly moved, and a few by 1 eV or more. Those starts moved HSE06's vertical levels by 0.4 eV, and formation energies in both HSE06 and r²SCAN by 0.2, apart from two sites in Si₃N₄. Where we compared them, HSE06's gaps of such cells lay from about 1.5 eV under measured ones (SiO₂ and AlN) to about 1 over (Nb₂O₅), so whether a level near an edge is in a real film's gap isn't settled.", "check_against_measurements": "In HSE06, eleven vertical levels in amorphous oxides were 0.9 eV from measured absorption, photoemission and detrapping energies (root mean square), which misses our bar of 0.6, though an absorption also has the attraction that these leave out. The error in a change was 1.2 eV, against 2.1 for predicting none. HSE06's thermodynamic levels in two silicate glasses failed against redox potentials in melts: under 80% of pairs were in order, and changes were worse than predicting none. A melt compensates each charge and these cells don't, and the errors follow the defect's charge, by about 1 eV for each unit.", "definitions": "A level is the Fermi level at which two relaxed charges are equal in energy, whatever barrier lies between them. A vertical level keeps the atoms of its first charge, and has no attraction between electron and hole. Each method's edges are its own highest filled and lowest empty levels of the same cell with nothing added. They can be tail states, and they and the film's own traps can lie on the miscoordinated atoms that a fast quench leaves. U is the level at which a charge gains an electron less that at which it loses one. It is given only at sites where every carrier is on or beside the defect, and the spin on the Re changes in both steps with no bond between anions made or broken, so its mean needn't be the difference of the mean levels. A carrier counts as spread if under about half of it lies in a sphere of 15 atoms' volume. So small a cell can't hold a shallow, hydrogen-like state. A state with no unpaired electron is spin-restricted. Each method has its own state of each charge, which is the lowest that it found, except that one with a spread carrier has to be 0.7 eV lower to count, and one with a carrier trapped elsewhere 0.5 eV. Charges that weren't tried can be lower, as the film itself can trap further carriers. A bond is any contact within 0.45 Å of the covalent radii's sum that no third atom bridges at over 80°. But two cations, or two anions, that have two N or O neighbours in common count as bonded only if they share a filled orbital near the gap. Formation energies have the Fermi level at the method's own valence edge, and exchange atoms with hcp Re and ω-Ti. They leave out what the glass itself gained, where undoing the defect shows a gain. If the Re held all the change, its formal valence would be the charge plus 4.", "charges_tried": ["+3", "+2", "+1", "0", "−1"], "sites": 6, "levels": [{"charges": "+3/+2", "above_valence_edge_in_hse06_ev": {"mean": 2.14, "standard_deviation": 0.18, "sites": 6}, "below_conduction_edge_in_hse06_ev": {"mean": 2.1, "standard_deviation": 0.19, "sites": 6}, "above_valence_edge_by_site_in_hse06_ev": [1.84, 2.06, 2.33, 2.32, 2.09, 2.18], "above_valence_edge_in_r2scan_ev": {"mean": 1.58, "standard_deviation": 0.18, "sites": 6}}, {"charges": "+2/+1", "above_valence_edge_in_hse06_ev": {"mean": 2.71, "standard_deviation": 0.22, "sites": 6}, "below_conduction_edge_in_hse06_ev": {"mean": 1.54, "standard_deviation": 0.2, "sites": 6}, "above_valence_edge_by_site_in_hse06_ev": [3.02, 2.64, 2.74, 2.88, 2.43, 2.52], "above_valence_edge_in_r2scan_ev": {"mean": 2.08, "standard_deviation": 0.17, "sites": 6}}, {"charges": "+1/0", "above_valence_edge_in_hse06_ev": {"mean": 3.09, "standard_deviation": 0.18, "sites": 6}, "below_conduction_edge_in_hse06_ev": {"mean": 1.15, "standard_deviation": 0.18, "sites": 6}, "above_valence_edge_by_site_in_hse06_ev": [3.35, 3.03, 3.08, 3.15, 2.78, 3.12], "above_valence_edge_in_r2scan_ev": {"mean": 2.43, "standard_deviation": 0.24, "sites": 6}}, {"charges": "0/−1", "above_valence_edge_in_hse06_ev": {"mean": 3.62, "standard_deviation": 0.15, "sites": 6}, "below_conduction_edge_in_hse06_ev": {"mean": 0.62, "standard_deviation": 0.15, "sites": 6}, "above_valence_edge_by_site_in_hse06_ev": [3.56, 3.64, 3.52, 3.9, 3.64, 3.47], "above_valence_edge_where_all_carriers_are_on_or_beside_the_defect_in_hse06_ev": {"mean": 3.68, "standard_deviation": 0.31, "sites": 2}, "above_valence_edge_in_r2scan_ev": {"mean": 3.06, "standard_deviation": 0.22, "sites": 6}, "notes_on_hse06": ["At 4 of the 6 sites a carrier lies mainly on the film's atoms beyond the defect's first neighbours at charge −1, in a trap that the film has anyway or that the defect made."]}], "vertical_levels": [{"from_charge": "+3", "to_charge": "+2", "above_valence_edge_in_hse06_ev": {"mean": 3.08, "standard_deviation": 0.23, "sites": 6}, "below_conduction_edge_in_hse06_ev": {"mean": 1.16, "standard_deviation": 0.24, "sites": 6}, "above_valence_edge_by_site_in_hse06_ev": [2.79, 2.91, 3.43, 3.16, 3.02, 3.16]}, {"from_charge": "+2", "to_charge": "+3", "above_valence_edge_in_hse06_ev": {"mean": 1.09, "standard_deviation": 0.15, "sites": 6}, "below_conduction_edge_in_hse06_ev": {"mean": 3.15, "standard_deviation": 0.16, "sites": 6}, "above_valence_edge_by_site_in_hse06_ev": [0.86, 1.14, 1.05, 1.32, 1.1, 1.07]}, {"from_charge": "+2", "to_charge": "+1", "above_valence_edge_in_hse06_ev": {"mean": 3.68, "standard_deviation": 0.13, "sites": 6}, "below_conduction_edge_in_hse06_ev": {"mean": 0.56, "standard_deviation": 0.11, "sites": 6}, "above_valence_edge_by_site_in_hse06_ev": [3.78, 3.72, 3.82, 3.7, 3.44, 3.65]}, {"from_charge": "+1", "to_charge": "+2", "above_valence_edge_in_hse06_ev": {"mean": 1.63, "standard_deviation": 0.28, "sites": 6}, "below_conduction_edge_in_hse06_ev": {"mean": 2.61, "standard_deviation": 0.26, "sites": 6}, "above_valence_edge_by_site_in_hse06_ev": [2.15, 1.6, 1.64, 1.65, 1.35, 1.43]}, {"from_charge": "+1", "to_charge": "0", "above_valence_edge_in_hse06_ev": {"mean": 3.87, "standard_deviation": 0.14, "sites": 2}, "below_conduction_edge_in_hse06_ev": {"mean": 0.36, "standard_deviation": 0.13, "sites": 2}, "above_valence_edge_by_site_in_hse06_ev": [null, null, null, 3.97, 3.77, null], "notes_on_hse06": ["At 4 of the 6 sites there is no value, as a carrier lay away from the defect, the orbital nearest the gap wasn't the defect's, the changed state wasn't found on it, or a calculation failed. The mean leaves such sites out."]}, {"from_charge": "0", "to_charge": "+1", "above_valence_edge_in_hse06_ev": {"mean": 2.01, "standard_deviation": 0.16, "sites": 6}, "below_conduction_edge_in_hse06_ev": {"mean": 2.23, "standard_deviation": 0.16, "sites": 6}, "above_valence_edge_by_site_in_hse06_ev": [2.08, 2.0, 1.87, 2.24, 1.8, 2.08]}, {"from_charge": "0", "to_charge": "−1", "above_valence_edge_in_hse06_ev": {"mean": 4.17, "sites": 1}, "below_conduction_edge_in_hse06_ev": {"mean": 0.02, "sites": 1}, "above_valence_edge_by_site_in_hse06_ev": [null, null, null, null, null, 4.17], "notes_on_hse06": ["At 5 of the 6 sites there is no value, as a carrier lay away from the defect, the orbital nearest the gap wasn't the defect's, the changed state wasn't found on it, or a calculation failed. The mean leaves such sites out."]}, {"from_charge": "−1", "to_charge": "0", "above_valence_edge_in_hse06_ev": {"mean": 2.95, "standard_deviation": 0.31, "sites": 2}, "below_conduction_edge_in_hse06_ev": {"mean": 1.26, "standard_deviation": 0.28, "sites": 2}, "above_valence_edge_by_site_in_hse06_ev": [null, null, null, 3.17, null, 2.73], "notes_on_hse06": ["At 4 of the 6 sites there is no value, as a carrier lay away from the defect, the orbital nearest the gap wasn't the defect's, the changed state wasn't found on it, or a calculation failed. The mean leaves such sites out."]}], "u_by_charge_in_hse06_ev": {"+2": {"mean": 0.57, "standard_deviation": 0.32, "sites": 6}, "+1": {"mean": 0.38, "standard_deviation": 0.11, "sites": 6}, "0": {"mean": 0.55, "standard_deviation": 0.28, "sites": 2}}, "states_in_hse06": [{"charge": "+3", "sites_where_it_is_the_lowest_of_the_charges_tried_somewhere_in_the_gap": 6, "sites_by_unpaired_electrons": {"0": 6}, "bonds_of_the_added_Re": {"O": {"mean_number": 5.7, "mean_length_angstrom": 1.85}}, "formation_energy_in_r2scan_ev": {"mean": 0.16, "standard_deviation": 0.52, "sites": 6}}, {"charge": "+2", "sites_by_where_its_carriers_lie": {"on or beside the defect": 6}, "sites_where_it_is_the_lowest_of_the_charges_tried_somewhere_in_the_gap": 6, "sites_by_unpaired_electrons": {"1": 6}, "sites_by_element_with_most_spin": {"Re": 6}, "spin_on_the_added_Re_where_the_state_has_unpaired_electrons": {"mean": 0.69, "standard_deviation": 0.01, "sites": 6}, "bonds_of_the_added_Re": {"O": {"mean_number": 5.8, "mean_length_angstrom": 1.91}}, "formation_energy_in_r2scan_ev": {"mean": 1.74, "standard_deviation": 0.45, "sites": 6}}, {"charge": "+1", "sites_by_where_its_carriers_lie": {"on or beside the defect": 6}, "sites_where_it_is_the_lowest_of_the_charges_tried_somewhere_in_the_gap": 6, "sites_by_unpaired_electrons": {"2": 4, "0": 2}, "sites_by_element_with_most_spin": {"Re": 4}, "spin_on_the_added_Re_where_the_state_has_unpaired_electrons": {"mean": 1.38, "standard_deviation": 0.03, "sites": 4}, "bonds_of_the_added_Re": {"O": {"mean_number": 6.0, "mean_length_angstrom": 1.96}}, "formation_energy_in_r2scan_ev": {"mean": 3.83, "standard_deviation": 0.37, "sites": 6}}, {"charge": "0", "sites_by_where_its_carriers_lie": {"on or beside the defect": 6}, "sites_where_it_is_the_lowest_of_the_charges_tried_somewhere_in_the_gap": 6, "sites_by_unpaired_electrons": {"3": 5, "1": 1}, "sites_by_element_with_most_spin": {"Re": 6}, "spin_on_the_added_Re_where_the_state_has_unpaired_electrons": {"mean": 1.87, "standard_deviation": 0.53, "sites": 6}, "bonds_of_the_added_Re": {"O": {"mean_number": 6.0, "mean_length_angstrom": 2.0}}, "formation_energy_in_r2scan_ev": {"mean": 6.26, "standard_deviation": 0.41, "sites": 6}}, {"charge": "−1", "sites_by_where_its_carriers_lie": {"some trapped elsewhere in the film": 4, "on or beside the defect": 2}, "sites_where_it_is_the_lowest_of_the_charges_tried_somewhere_in_the_gap": 6, "sites_by_unpaired_electrons": {"2": 3, "0": 2, "4": 1}, "sites_by_element_with_most_spin": {"Re": 4}, "the_guests_spin_and_bonds_are_of": "the 2 of these sites with no carrier elsewhere", "bonds_of_the_added_Re": {"O": {"mean_number": 6.5, "mean_length_angstrom": 2.02}, "Ti": {"mean_number": 0.5, "mean_length_angstrom": 2.44}}, "formation_energy_in_r2scan_ev": {"mean": 9.32, "standard_deviation": 0.46, "sites": 6}}], "film": {"cells": 6, "atoms_in_a_cell": {"O": 72, "Ti": 36}, "atoms_of_all_its_cells_by_number_of_bonds_in_r2scan": {"O": {"2": 92, "3": 292, "4": 48}, "Ti": {"4": 3, "5": 57, "6": 137, "7": 19}}, "density_in_r2scan_rvv10_g_per_cm3": 3.85, "static_dielectric_constant_in_r2scan": 33.0, "electronic_dielectric_constant_in_r2scan": 5.6, "gap_in_hse06_ev": 4.24, "gap_in_r2scan_ev": 2.98, "cells_found_to_trap_one_hole_stably_with_nothing_added_in_hse06": "6 of 6", "level_of_that_hole_above_valence_edge_in_hse06_ev": {"mean": 1.12, "standard_deviation": 0.08, "sites": 6}, "cells_found_to_trap_one_electron_stably_with_nothing_added_in_hse06": "6 of 6", "level_of_that_electron_above_valence_edge_in_hse06_ev": {"mean": 3.54, "standard_deviation": 0.08, "sites": 6}}, "run_times": ["a batch of r²SCAN relaxations in our DFT code, 109 runs (108 atoms): 12 to 646 s each on 16 vCPUs (AMD EPYC, Intel Xeon).", "a batch of HSE06 relaxations in our DFT code, 48 runs (108 atoms): 36 to 647 s each on 16 vCPUs (AMD EPYC).", "a batch of HSE06 single points in our DFT code, 6 runs (108 atoms): 313 to 738 s each on 16 vCPUs (AMD EPYC, Intel Xeon)."]}